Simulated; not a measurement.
{"material": "amorphous Si₈₉Al₁₁ oxynitride with 35% N", "nominal_atomic_percent": {"Al": 4.14, "N": 21.82, "O": 40.52, "Si": 33.52}, "how_its_cells_were_made": "The learned potential PET-MAD-S 1.6 cooled 6 melts of about 101 atoms (starting temperature 3900 to 4400 K) at 87 to 97 K/ps, with its pressure corrected to DFT's, to 45% of their starting temperature, and then to 300 K in a few ps. VASP, in r²SCAN+rVV10 without spin, then relaxed each glass's atoms and volume at 0 K. Springs kept the hot anions from pairing. So fast a quench leaves more disorder than a real glass has, and the composition may really crystallise or unmix.", "cell": "Number 2 of 6. One cell's values scatter about the glass's.", "atoms_in_the_cell": {"Al": 4, "N": 22, "O": 41, "Si": 34}, "structure": {"method": "A learned potential's quench, last relaxed in r²SCAN+rVV10 by our DFT code.", "cubic_cell_side_angstrom": 10.79, "positions_angstrom": {"Al": [[9.91, 0.98, 8.11], [0.82, 5.2, 6.3], [5.9, 4.94, 10.7], [1.6, 0.9, 9.32]], "N": [[2.84, 7.73, 8.66], [1.41, 8.88, 6.43], [10.47, 8.03, 3.55], [8.76, 9.03, 10.39], [7.63, 4.22, 10.58], [9.4, 2.5, 0.38], [8.01, 8.8, 7.68], [10.55, 0.32, 9.82], [6.58, 0.43, 7.14], [6.08, 4.52, 3.96], [2.58, 10.42, 8.51], [9.59, 10.7, 6.61], [8.56, 2.5, 8.3], [4.06, 8.98, 10.78], [10.71, 8.56, 8.91], [0.85, 6.28, 7.82], [5.4, 8.98, 8.79], [9.86, 4.76, 6.97], [4.84, 6.29, 10.0], [10.41, 4.61, 9.75], [2.13, 7.62, 2.61], [1.41, 6.49, 5.11]], "O": [[6.43, 10.11, 0.98], [3.88, 10.23, 6.31], [4.99, 3.43, 10.64], [6.73, 2.24, 1.47], [10.54, 0.68, 4.18], [5.7, 10.49, 4.52], [9.95, 7.83, 6.14], [1.81, 0.87, 6.03], [7.45, 3.83, 6.13], [8.9, 6.55, 8.83], [0.44, 8.96, 0.89], [1.52, 1.8, 10.77], [7.96, 6.6, 3.49], [8.34, 4.17, 2.44], [1.84, 10.22, 3.34], [3.92, 6.0, 3.62], [5.95, 5.38, 1.78], [5.85, 8.62, 6.21], [4.73, 4.35, 6.22], [0.0, 0.64, 1.75], [5.63, 2.17, 5.23], [1.67, 4.8, 3.33], [3.47, 4.83, 8.37], [8.25, 9.02, 4.83], [3.25, 2.41, 7.57], [0.74, 1.88, 8.03], [4.49, 0.95, 0.59], [9.73, 2.43, 5.86], [7.93, 1.02, 4.71], [3.77, 8.54, 4.41], [0.09, 6.37, 1.19], [6.53, 1.31, 9.81], [4.15, 9.85, 2.38], [2.09, 5.77, 10.39], [8.28, 8.8, 2.21], [1.76, 2.12, 3.02], [3.76, 3.72, 2.32], [5.73, 3.01, 8.06], [6.67, 7.69, 0.31], [1.17, 3.91, 1.12], [1.56, 3.64, 6.03]], "Si": [[0.91, 0.73, 3.08], [8.97, 9.12, 6.31], [10.19, 5.64, 8.36], [7.57, 8.97, 0.79], [0.51, 7.91, 5.2], [1.26, 7.9, 7.96], [6.42, 9.42, 7.54], [6.77, 1.77, 8.29], [5.65, 2.03, 0.23], [10.43, 9.45, 10.34], [6.47, 0.81, 5.39], [1.81, 2.3, 6.8], [2.96, 9.05, 3.08], [8.89, 3.47, 6.77], [4.79, 9.4, 5.29], [8.02, 3.2, 1.15], [0.72, 5.18, 0.21], [10.76, 1.47, 0.37], [7.26, 5.25, 2.98], [2.34, 10.27, 6.76], [3.65, 9.2, 9.1], [8.99, 8.15, 8.91], [2.3, 6.24, 3.72], [4.28, 3.67, 7.63], [6.0, 3.73, 5.43], [0.52, 7.74, 2.01], [4.77, 4.84, 2.92], [3.26, 6.15, 9.31], [9.44, 0.95, 5.28], [4.79, 10.18, 0.95], [8.74, 8.08, 3.57], [2.1, 3.57, 2.4], [9.02, 3.57, 9.84], [5.34, 7.89, 10.19]]}}, "density": {"method": "The volume that VASP's r²SCAN+rVV10 gave after the learned potential's quench.", "known_error": "It was 4% from the measured density (root mean square) in 45 oxide glasses and dense films.", "g_per_cm3": 2.68}, "thermal_conductivity": {"method": "Calculated by the harmonic theory of Allen and Feldman, in r²SCAN+rVV10 without spin, by our plane-wave PAW DFT code. That relaxed the cell's atoms again at its volume, to 0.003 eV/Å, and found its force constants by perturbation theory, at 500 eV and Γ. They were interpolated to 4×4×4 wavevectors, with the long-ranged forces of the Born charges. A mode's diffusivity sums its couplings to the others by the heat flux, and we gave that sum's delta function a Gaussian's standard deviation of 1.6 meV, which is four spacings of the lower half of the modes. The modes have Bose–Einstein statistics, and the structure is frozen at every temperature. Anharmonicity, the long free paths of sound waves, any electrons' heat and a film's interfaces are left out.", "known_error": "It usually reads low, and it failed its check on films. For about 55 bulk oxide glasses at room temperature, it gave a median 0.8 of the measured value, and 0.65 to 1.1 for eight in ten. About a quarter of those were measured as diffusivities, which we multiplied by our own heat capacities. For 19 oxide and nitride films the median was 0.8 too, but that range was 0.5 to 1.6, and it predicted the changes between one laboratory's films no better than assuming none. In–Zn and In–Ga–Zn oxides read 0.45 to 0.75, and no oxide of Hf or Zr could be checked. Other temperatures are nearly unchecked, and the cold values can be much lower still, as Si₃N₄'s was at 100 K.", "at_300_k_w_per_m_k": 1.11, "along_x_y_and_z_at_300_k_w_per_m_k": [1.17, 1.12, 1.05], "by_temperature_w_per_m_k": {"100 K": 0.462, "150 K": 0.705, "200 K": 0.883, "250 K": 1.01, "300 K": 1.11, "400 K": 1.25, "500 K": 1.33, "600 K": 1.39}}, "dielectric_response": {"method": "Perturbation theory in r²SCAN+rVV10 by our DFT code, on a shifted 2×2×2 mesh, with the ions' part from the harmonic modes at Γ. One soft mode can dominate that part in a cell.", "known_error": "These weren't themselves checked against measurements. In 356 oxide cells both constants were a median 2% above those of a method in VASP, whose static constant erred by about 25% against measured oxides. That one was 1.6 to 1.8 times too high for five of nine films with much La or Zr, and only 0.4 to 0.6 of the four highest measured constants, those of Nb₂O₅, SrTa₂O₆, LaLuO₃ and a bismuth borate.", "electronic_dielectric_constant": 2.86, "static_dielectric_constant": 5.53, "mean_born_charges_e": {"Al": 2.64, "N": -2.15, "O": -1.78, "Si": 3.22}}, "run_times": ["r²SCAN+rVV10 relaxation, perturbation theory with a field and Allen–Feldman sums in our DFT code (101 atoms): 350 s on 16 vCPUs (AMD EPYC)."]}